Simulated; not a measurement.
{"formula": "LiNb3O8", "space_group": "C2/c", "property": "electronic permittivity and Born charges", "method": {"name": "HSE06 perturbation theory, with the ions held, on the structure from r²SCAN", "program": "dft", "known_error": "In our tests of HSE06 on 19 crystals without moments, the electronic permittivity was typically 2% from the measured one, and at worst 35% too low."}, "notes": ["Those differ slightly, which adds to the error of any difference between the runs, and can by itself fail a check.", "The indices and the reflectance, at normal incidence, hold well below the gap and above the vibrations, and the polarisability is by Clausius and Mossotti's relation. A single permittivity is a mean over directions, and the single index and the reflectance follow from the mean electronic permittivity. The principal indices are listed lowest first, and the birefringence is their spread.", "Tensors have x along a and y in the plane of a and b, and a Born tensor is that of the atom at its site's listed position, with a row for each direction of the field. An element's sites are numbered in the structure's order.", "The structure's stability wasn't tested in HSE06.", "The remaining notes are on the crystal's structure and ground state.", "In a wide-gap oxide of Ti, V, Nb, Ta, Mo or W, the gap in r²SCAN is typically 0 to 15% below the measured edge of absorption, by our tests."], "caution": "Some of these results are doubtful; see the notes after them.", "structure": {"cell": {"a": 9.47, "b": 11.601, "c": 5.021, "beta": 90.96}, "sites": [["Li", "4e", 0, 0.1607, 0.25], ["Nb", "4e", 0, 0.6622, 0.25], ["Nb", "8f", 0.237, 0.0908, 0.7494], ["O", "8f", 0.1154, 0.197, 0.6016], ["O", "8f", 0.1182, 0.3202, 0.074], ["O", "8f", 0.1311, 0.4363, 0.5779], ["O", "8f", 0.1469, 0.0493, 0.0656]], "relaxed_in": "r²SCAN", "starting_structure": "a guess, made by putting other elements into another crystal's structure, and relaxing or resizing it with learned potentials"}, "values": {"electronic_permittivity": 4.83, "refractive_index": 2.2, "principal_refractive_indices": [2.146, 2.156, 2.289], "birefringence": 0.143, "reflectance_below_the_gap": 0.14, "electronic_polarisability_Å3_per_formula_unit": 18.5, "electronic_permittivity_tensor": [[4.86, 0, 0.28], [0, 4.61, 0], [0.28, 0, 5.03]], "born_charges_e": [{"site": "Li", "mean": 1.35, "tensor": [[1.51, 0, 0.05], [0, 1.19, 0], [-0.05, 0, 1.35]]}, {"site": "Nb1", "mean": 7.47, "tensor": [[8.47, 0, 0.22], [0, 6.75, 0], [0.73, 0, 7.2]]}, {"site": "Nb2", "mean": 6.38, "tensor": [[5.8, -0.76, 0.68], [0.37, 6.16, -1.36], [0.54, 1.21, 7.17]]}, {"site": "O1", "mean": -2.8, "tensor": [[-3.17, 2.46, -0.51], [2.0, -3.6, 0.42], [-0.51, 0.31, -1.64]]}, {"site": "O2", "mean": -2.79, "tensor": [[-3.13, -0.58, -2.04], [-0.88, -1.8, -0.59], [-2.19, -0.59, -3.45]]}, {"site": "O3", "mean": -2.71, "tensor": [[-2.9, -1.16, 1.32], [-1.29, -2.32, 0.47], [1.39, 0.4, -2.91]]}, {"site": "O4", "mean": -2.48, "tensor": [[-1.6, 0.18, 0.41], [0.06, -2.4, 1.43], [0.42, 1.54, -3.44]]}]}, "ground_state": {"method": "r²SCAN", "program": "dft", "energy_above_hull_meV_per_atom": 0, "magnetic_order": "none"}, "notes_on_the_results": {"notes": ["The field's k-mesh was a little too coarse. So HSE06's response is corrected by two thirds of the change that r²SCAN shows from that mesh to a converged one, since HSE06's electronic permittivity changed by about that share in our tests. Uncorrected, the mean electronic permittivity is 4.79."]}, "run_times": {"this_property": ["HSE06 single point (24 atoms, 12 k-points): 15 s on 16 vCPUs (AMD EPYC).", "HSE06 DFPT permittivity and Born charges with their ground state (24 atoms, 12 k-points): 8.4 min on 16 vCPUs (AMD EPYC).", "r²SCAN DFPT permittivity and Born charges with their ground state (24 atoms, 12 k-points): 60 s on 16 vCPUs (AMD EPYC).", "r²SCAN DFPT permittivity and Born charges with their ground state (24 atoms, 36 k-points, further k-points of its own for the field's response): 18 s on 16 vCPUs (AMD EPYC).", "Together these used 2.7 vCPU-hours."]}}